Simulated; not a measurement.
{"material": "amorphous SiO₂/largely crystalline HfO₂ with an oxide layer of 50% Ce and 50% Po", "family": "dipole layers between amorphous silica and largely crystalline hafnia", "design": {"dopant": "Ce", "codopant": "Po", "share": 50}, "added_cations_1e14_per_cm2": {"Ce": 3.63, "Po": 3.63}, "method": "Learned potentials made this structure. NEP89 quenched the two films, and PET-MAD relaxed them, and then, with every mass set to 25 u, melted the middle of the stack at 5000 K, held it at 3200 K for 4.5 ps, cooled it to 1400 K in 9 ps and then to 100 K, and relaxed it. r²SCAN at 500 eV (PAW, Γ point, dipole correction) then relaxed it for up to 12 steps, towards 0.12 eV/Å. Atoms tagged 0 stayed where the potentials put them, and those tagged 2 moved as one body. The undoped stacks' and crystalline oxides' values were calculated beforehand in the DFT code, with the same PAW files. A threshold shift is the vacuum step of a blank, which is the same stack with a layer of HfO₂, less this stack's.", "check_against_measurements": "This method missed its check: for six elements, differences between mean shifts were 0.32 V off, where 0.25 was allowed and predicting no change gives 0.44. That supports a large change's direction, and not its size. The other quantities are unchecked. No measured shift was compared for Ce. No measured shift was compared for Po.", "limits": "There is no silicon channel, gate metal or fixed charge, and the layer was put at the interface by hand. The potentials have no explicit long-range electrostatics. PET-MAD's energies favour large dipoles more than r²SCAN's do, so it probably exaggerates differences between layers. The slab's free faces can set its gap. The melt's height is fixed by an assumed volume for each oxide, which the added thickness mostly repeats.", "note": "This is one small glass. Its step scatters from glass to glass by 0.6 to 1.2 V, depending on the layer, so only the mean of many is a prediction. A state's shares are as the DFT code divides it among the atoms, and another division would give other shares.", "zero_of_the_shifts": "The blank only adds HfO₂ to HfO₂, which should shift nothing, yet its vacuum step lies 0.26 ± 0.05 V from that of the stack with no layer, for an unknown cause. So the zero of these shifts is unsure by about that much, and those from the blank were mostly more negative than the measured ones.", "threshold_shift_of_all_cells_V": {"mean": -0.741, "standard_error": 0.06, "cells": 122, "mean_from_the_stack_with_no_layer": -0.474}, "r2SCAN": {"vacuum_step_hafnia_less_silica_eV": -0.588, "slab_gap_eV": 0.851, "highest_filled_state_shares": {"O": 0.96, "Si": 0.0, "Hf": 0.04, "Ce": 0.0, "Po": 0.0}, "lowest_empty_state_shares": {"O": 0.04, "Si": 0.0, "Hf": 0.0, "Ce": 0.96, "Po": 0.0}, "threshold_shift_V": -0.558, "largest_force_left_eV_per_angstrom": 0.722, "dopants": {"Ce": {"effective_coordination_number": 4.64, "oxygen_bond_angstrom": 2.224, "share_of_its_oxygens_on_Si": 0.52, "share_of_its_oxygens_on_Hf": 0.71}, "Po": {"effective_coordination_number": 4.07, "oxygen_bond_angstrom": 2.107, "share_of_its_oxygens_on_Si": 0.06, "share_of_its_oxygens_on_Hf": 0.94}}, "Si_O_Si_bridges": 42, "oxygens_on_one_Si": 13, "O_O_bonds": 0}, "structure_from_the_learned_potentials": {"cell_angstrom": [10.5, 10.5, 29.0], "elements": "O O O O O O O O O Si O O Si Si O Si Si Si O O O O O O O Si O O O O O Si O O O O O O O O O O Si Si Si O Si O O O Si O O O Si Si O O Si Si Si O Si O Si Si O O Si O Si Si O Hf O O Hf Hf Hf O O Hf Hf O O O O Hf O O O O Hf Hf Hf Hf Hf O O O O Hf Hf O O O Hf O Hf O O O Hf Hf O O Hf O O Hf O Hf O O O Hf Hf O O O O O O Hf O O O O O O O O O O O O O O O O Ce Po O O Po O Ce O O Ce O O O Po Ce O Po O", "tags": "011011101101010001010010001001110010000111001101111111010001000001001111211122121221111211221111112221122222122211212222221212211111221222121111111111111111111111111111", "positions_angstrom": [[2.528, 2.356, 7.555], [1.793, 8.846, 13.07], [8.882, 10.186, 10.409], [9.384, 2.866, 5.282], [1.045, 3.967, 11.585], [4.011, 7.732, 12.252], [1.249, 2.171, 9.859], [5.701, 1.542, 7.94], [1.989, 9.025, 10.418], [1.39, 7.733, 9.662], [9.777, 0.232, 5.552], [1.55, 6.344, 10.455], [1.121, 2.605, 8.329], [8.383, 1.162, 10.889], [4.651, 5.591, 5.012], [5.046, 5.304, 8.166], [5.757, 1.38, 6.327], [9.038, 8.968, 9.377], [10.267, 6.33, 7.368], [5.943, 9.467, 12.776], [6.161, 8.542, 7.67], [0.676, 4.146, 8.172], [7.39, 8.044, 15.16], [8.3, 8.687, 6.0], [2.06, 7.514, 8.153], [2.782, 2.344, 5.936], [3.69, 10.268, 11.861], [6.246, 7.569, 5.227], [6.214, 5.723, 7.135], [4.654, 1.743, 16.29], [10.272, 7.979, 9.745], [2.81, 7.532, 13.315], [2.756, 3.814, 5.248], [6.211, 10.37, 5.853], [0.236, 5.522, 20.258], [10.495, 1.789, 7.487], [9.468, 9.701, 8.006], [2.093, 6.323, 5.843], [4.251, 1.66, 5.714], [5.384, 8.897, 10.246], [3.547, 4.796, 11.146], [7.736, 7.958, 9.514], [6.706, 8.83, 6.173], [8.045, 3.649, 5.868], [2.105, 9.924, 11.78], [0.251, 2.414, 13.317], [3.29, 5.213, 5.831], [8.282, 6.25, 17.88], [1.879, 0.736, 14.679], [5.155, 6.596, 9.177], [2.061, 5.207, 11.491], [5.64, 3.983, 8.947], [4.485, 9.606, 15.202], [7.028, 5.413, 11.161], [1.117, 7.121, 6.882], [1.504, 2.278, 14.364], [1.428, 1.684, 5.287], [7.371, 4.934, 5.04], [9.78, 4.975, 8.134], [0.648, 2.313, 11.439], [6.162, 5.963, 5.529], [6.855, 2.518, 5.892], [9.676, 9.382, 6.435], [8.59, 4.231, 7.308], [10.389, 1.69, 5.856], [6.106, 7.938, 9.158], [3.717, 4.89, 7.361], [0.492, 8.458, 6.19], [4.806, 9.076, 11.744], [9.184, 5.159, 9.576], [5.92, 2.384, 9.323], [0.746, 7.544, 17.175], [3.552, 9.194, 23.988], [10.407, 2.379, 17.489], [6.79, 0.273, 20.136], [9.542, 2.266, 11.122], [1.803, 2.794, 23.558], [1.804, 8.043, 23.555], [7.857, 4.17, 17.408], [7.055, 6.754, 23.924], [3.623, 5.475, 20.308], [3.552, 5.379, 22.457], [5.303, 8.042, 23.556], [1.524, 1.736, 18.802], [7.42, 1.875, 9.798], [0.345, 0.296, 17.092], [6.309, 2.859, 13.612], [0.057, 0.129, 22.457], [7.45, 10.058, 17.695], [8.588, 8.359, 19.222], [0.051, 3.944, 23.981], [5.302, 9.509, 22.168], [1.964, 5.791, 19.095], [0.613, 9.887, 15.415], [7.192, 6.167, 14.175], [4.092, 8.404, 16.678], [4.649, 3.475, 17.418], [1.256, 6.026, 16.971], [0.054, 6.755, 23.924], [3.554, 1.504, 23.93], [1.804, 4.258, 22.166], [7.761, 9.484, 13.643], [7.817, 8.113, 17.152], [8.806, 9.513, 22.164], [1.805, 1.532, 21.976], [8.806, 6.784, 21.97], [8.803, 2.792, 23.55], [0.054, 9.196, 23.982], [8.652, 10.41, 19.53], [7.05, 3.942, 23.977], [5.3, 1.53, 21.97], [7.054, 1.503, 23.921], [8.991, 6.471, 19.776], [5.858, 0.69, 18.343], [5.303, 6.781, 21.972], [7.234, 5.65, 20.317], [5.302, 2.793, 23.551], [8.803, 4.261, 22.163], [8.809, 1.533, 21.968], [0.053, 5.378, 22.456], [1.806, 6.78, 21.972], [7.054, 0.126, 22.455], [8.86, 2.713, 16.107], [3.553, 3.945, 23.983], [7.901, 0.817, 12.404], [7.052, 5.378, 22.455], [3.553, 0.127, 22.461], [1.898, 8.672, 16.724], [5.852, 7.649, 17.366], [8.546, 4.836, 13.287], [5.478, 5.638, 13.494], [1.122, 3.038, 15.787], [1.806, 9.507, 22.164], [8.805, 8.045, 23.552], [3.4, 7.122, 18.356], [3.553, 6.753, 23.927], [0.054, 1.503, 23.927], [5.301, 4.259, 22.161], [3.141, 7.269, 14.875], [7.054, 9.194, 23.981], [7.372, 4.953, 15.696], [4.29, 9.913, 17.981], [4.506, 2.162, 18.99], [9.71, 4.106, 18.162], [0.714, 7.641, 18.801], [4.196, 4.716, 15.913], [5.11, 2.289, 10.713], [3.235, 0.368, 20.32], [8.123, 7.579, 12.798], [9.964, 8.11, 16.377], [1.775, 9.928, 19.027], [2.854, 2.475, 20.122], [9.504, 10.171, 14.379], [9.072, 1.565, 18.683], [8.896, 5.953, 11.473], [2.772, 3.179, 13.867], [8.331, 2.501, 14.043], [2.752, 4.082, 18.275], [1.244, 0.759, 11.84], [2.414, 4.97, 15.206], [0.092, 10.261, 20.259], [6.911, 0.508, 14.851], [5.752, 4.955, 18.261], [4.961, 0.948, 14.444], [5.394, 4.134, 11.935], [2.042, 6.077, 12.955], [5.293, 6.543, 19.455], [6.569, 2.6, 17.721]]}, "structure_after_r2SCAN": {"cell_angstrom": [10.5, 10.5, 29.0], "elements": "O O O O O O O O O Si O O Si Si O Si Si Si O O O O O O O Si O O O O O Si O O O O O O O O O O Si Si Si O Si O O O Si O O O Si Si O O Si Si Si O Si O Si Si O O Si O Si Si O Hf O O Hf Hf Hf O O Hf Hf O O O O Hf O O O O Hf Hf Hf Hf Hf O O O O Hf Hf O O O Hf O Hf O O O Hf Hf O O Hf O O Hf O Hf O O O Hf Hf O O O O O O Hf O O O O O O O O O O O O O O O O Ce Po O O Po O Ce O O Ce O O O Po Ce O Po O", "tags": "011011101101010001010010001001110010000111001101111111010001000001001111211122121221111211221111112221122222122211212222221212211111221222121111111111111111111111111111", "positions_angstrom": [[2.528, 2.356, 7.555], [1.907, 8.826, 13.04], [8.865, 10.222, 10.382], [9.384, 2.866, 5.282], [1.072, 4.007, 11.495], [4.132, 7.752, 12.166], [1.303, 2.163, 9.845], [5.701, 1.542, 7.94], [2.097, 9.002, 10.4], [1.41, 7.764, 9.645], [9.777, 0.232, 5.552], [1.498, 6.355, 10.41], [1.121, 2.605, 8.329], [8.42, 1.207, 10.869], [4.651, 5.591, 5.012], [5.046, 5.304, 8.166], [5.757, 1.38, 6.327], [9.042, 8.988, 9.381], [10.267, 6.33, 7.368], [6.112, 9.465, 12.651], [6.161, 8.542, 7.67], [0.676, 4.146, 8.172], [7.537, 7.938, 14.922], [8.3, 8.687, 6.0], [2.06, 7.514, 8.153], [2.782, 2.344, 5.936], [3.778, 10.285, 11.848], [6.246, 7.569, 5.227], [6.214, 5.723, 7.135], [4.699, 1.76, 16.039], [10.304, 8.044, 9.766], [2.947, 7.516, 13.225], [2.756, 3.814, 5.248], [6.211, 10.37, 5.853], [0.527, 5.462, 20.028], [10.495, 1.789, 7.487], [9.468, 9.701, 8.006], [2.093, 6.323, 5.843], [4.251, 1.66, 5.714], [5.401, 8.952, 10.161], [3.575, 4.823, 10.934], [7.759, 7.97, 9.499], [6.706, 8.83, 6.173], [8.045, 3.649, 5.868], [2.195, 9.925, 11.744], [0.433, 2.421, 13.216], [3.29, 5.213, 5.831], [8.487, 6.193, 17.558], [2.112, 0.742, 14.466], [5.211, 6.581, 9.203], [2.12, 5.212, 11.374], [5.673, 3.999, 8.966], [4.575, 9.547, 14.972], [7.278, 5.59, 11.652], [1.117, 7.121, 6.882], [1.714, 2.285, 14.234], [1.428, 1.684, 5.287], [7.371, 4.934, 5.04], [9.78, 4.975, 8.134], [0.708, 2.312, 11.414], [6.162, 5.963, 5.529], [6.855, 2.518, 5.892], [9.676, 9.382, 6.435], [8.59, 4.231, 7.308], [10.389, 1.69, 5.856], [6.139, 7.94, 9.145], [3.717, 4.89, 7.361], [0.492, 8.458, 6.19], [4.911, 9.111, 11.684], [9.128, 5.184, 9.57], [5.914, 2.383, 9.313], [0.988, 7.553, 17.026], [3.828, 9.16, 23.743], [10.595, 2.404, 17.426], [7.055, 0.227, 19.924], [9.596, 2.3, 11.086], [2.079, 2.759, 23.312], [2.08, 8.008, 23.31], [7.992, 4.163, 17.139], [7.331, 6.719, 23.679], [3.938, 5.421, 20.081], [3.828, 5.344, 22.212], [5.579, 8.007, 23.311], [1.697, 1.808, 18.736], [7.424, 1.938, 9.819], [0.689, 0.353, 16.894], [6.539, 2.982, 13.326], [0.332, 0.095, 22.212], [7.704, 9.97, 17.504], [8.804, 8.204, 19.003], [0.327, 3.91, 23.736], [5.578, 9.475, 21.923], [2.255, 5.823, 18.951], [0.861, 9.881, 15.232], [7.317, 6.11, 13.82], [4.335, 8.358, 16.529], [4.817, 3.417, 17.217], [1.454, 6.016, 16.832], [0.33, 6.72, 23.679], [3.83, 1.47, 23.685], [2.08, 4.224, 21.921], [7.968, 9.508, 13.518], [8.039, 8.056, 16.895], [9.081, 9.478, 21.919], [2.081, 1.497, 21.731], [9.082, 6.749, 21.725], [9.079, 2.757, 23.305], [0.33, 9.162, 23.736], [8.89, 10.243, 19.336], [7.326, 3.908, 23.732], [5.576, 1.496, 21.725], [7.33, 1.468, 23.676], [9.248, 6.287, 19.472], [6.15, 0.674, 18.14], [5.579, 6.746, 21.727], [7.458, 5.591, 20.054], [5.577, 2.758, 23.306], [9.078, 4.227, 21.918], [9.085, 1.499, 21.723], [0.328, 5.343, 22.21], [2.082, 6.746, 21.727], [7.329, 0.092, 22.21], [9.121, 2.739, 15.98], [3.829, 3.911, 23.738], [8.003, 0.867, 12.393], [7.328, 5.344, 22.21], [3.829, 0.093, 22.216], [2.13, 8.676, 16.559], [6.087, 7.596, 17.185], [9.053, 4.896, 13.266], [5.465, 5.616, 13.4], [1.334, 3.019, 15.661], [2.082, 9.472, 21.919], [9.08, 8.01, 23.307], [3.658, 7.156, 18.198], [3.829, 6.719, 23.682], [0.329, 1.469, 23.682], [5.577, 4.225, 21.916], [3.284, 7.217, 14.768], [7.33, 9.16, 23.736], [7.536, 4.81, 15.323], [4.582, 9.904, 17.75], [4.754, 2.11, 18.793], [9.739, 4.072, 18.155], [0.976, 7.665, 18.644], [4.328, 4.74, 15.793], [5.071, 2.277, 10.678], [3.5, 0.328, 20.075], [8.492, 7.695, 12.628], [10.208, 8.112, 16.211], [2.028, 10.004, 18.778], [3.146, 2.474, 19.957], [9.703, 10.156, 14.287], [9.3, 1.398, 18.459], [9.242, 6.004, 11.475], [2.941, 3.211, 13.682], [8.5, 2.68, 13.935], [2.963, 4.059, 18.147], [1.277, 0.709, 11.751], [2.558, 4.97, 15.049], [0.353, 10.204, 20.02], [7.054, 0.487, 14.797], [5.995, 4.883, 18.007], [5.137, 0.89, 14.286], [5.411, 4.176, 11.824], [2.167, 6.084, 12.835], [5.592, 6.476, 19.245], [6.761, 2.533, 17.399]]}, "run_times": ["melt and quench of 2 cells with the learned potential PET-MAD, 64 runs (168 atoms): 2,161 to 6,933 s each on 4 vCPUs (AMD EPYC, Intel Xeon).", "r²SCAN relaxation, 127 runs (168 atoms): 713 to 6,654 s each on 16 vCPUs (AMD EPYC, Intel Xeon).", "HSE06 single point, 4 runs (168 atoms): 959 to 1,657 s each on 16 vCPUs (AMD EPYC, Intel Xeon).", "r²SCAN relaxation, with no result as it passed its time limit: 21,604 s on 16 vCPUs (Intel Xeon)."]}